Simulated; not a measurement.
{"step": "CH3C(CH)CH3* → CH3C(C)CH3* + H*", "face": "TaSi₂(10-12)", "about": "Part of a network of reactions for the thermal atomic layer deposition of TaSi2 on itself. The slab was cut from the crystal at rev-vdW-DF2's lattice (a = 4.800, c = 6.586 Å), and is 7.6 Å thick, with its lowest 52% of atoms held and Si outermost. In rev-vdW-DF2 it had the lowest surface energy of 24 endings of 6 low-index faces that aren't polar, each in its smallest cell, at chemical potentials midway between those of the film's equilibria with its two neighbouring solids. In rev-vdW-DF2's tests of this slab with Cl, CO and an adatom, a finer k-mesh than the energies' moved an energy of adsorption by up to 0.009 eV (0.6%), a wider cell (where the site was the same) by 0.01 eV (0.7%), and more held layers by 0.06 eV (3.8%), where the percentages are of those energies' mean size.", "method": "Plane-wave PAW DFT in our DFT code. rev-vdW-DF2 made the structures and vibrations, from starts that learned potentials proposed, and r²SCAN+rVV10, optB88-vdW and RPBE are single points on those structures. optB88-vdW is close kin to rev-vdW-DF2, so their agreement shows little, and RPBE has no dispersion, so it binds large fragments too weakly. A star marks what is adsorbed. Each fragment is alone in its cell on a clean face, where a film that grows is crowded and rough. Energies are electronic, with no zero-point energy unless they say so. The slab is Ta27Si60, with its lowest 45 atoms held, in a cell of 1.53 nm² by 25 Å, with a dipole correction. Its k-mesh is 2×2 shifted for structures and 3×3 shifted for energies, which are extrapolated from a Gaussian smearing of 0.2 eV. Each energy had a search for lower electronic states. rev-vdW-DF2's also tested for a magnet, and the other methods have spin only where it found one. Wavenumbers are with the slab held still, so by the reduced mass the stretch of a bond to one of its atoms is too low, by up to about half where that atom is much the lighter. Reactants and products are each at their lowest found, and apart, from runs that aren't among those timed here. Atoms count as bonded within 1.22 times the sum of their covalent radii plus 0.1 Å, and hollows of different stacking aren't told apart.", "search": "The learned potential PET-MAD began 18 scans and 40 guesses with the bonds half made, and refined the lowest, which it also tried at 24 other places. Another learned potential climbed from 32 copies of the lowest tops. DFT tried 3 of the lowest paths, and a lower one may exist. Moves between sites and conformers are taken to be faster than the step. One calculator jumped between all these structures, which is the likely cause of any warning on its trajectory's energy.", "known_errors": ["Against 15 barriers of small molecules on Ru, Rh, Ir and NiAl, derived from measurements (three are those of functionals that match molecular beams, one of them RPBE), the mean absolute error was 0.41 eV (46% of the mean size) in rev-vdW-DF2, 0.50 (55%) in r²SCAN+rVV10, 0.35 (39%) in optB88-vdW and 0.16 (18%) in RPBE. On average rev-vdW-DF2 put the 7 from the gas 0.56 eV (77%) too low, the 5 splittings on the surface 0.29 eV (31%) too low and the 3 recombinations 0.28 eV (22%) too high. In rev-vdW-DF2, 29 differences between them of over 0.2 eV (0.87 on average) were 58% off, and 86% had the right sign. So rev-vdW-DF2 missed our pass mark (0.2 eV and 25%, with differences under 50% off and 85% right in sign). RPBE met it. Trends between faces are barely tested. No measured case had a halogen, a precursor or a large ligand, or was on Mo or a silicide.", "A random 162 steps were searched again on PET-MAD alone, about three times as hard and from another seed. In rev-vdW-DF2 its top was over 0.1 eV lower (about 14% of a typical barrier) in 24, and that much higher in 11. Only 10 of the lower ones were converged saddles that lead to the products, and those were at most 0.5 eV lower.", "As a test of the program alone, VASP made r²SCAN+rVV10 single points on the same structures for 1099 steps of smaller fragments without spin. Its barriers differed from our DFT code's by a mean 0.004 eV (0.6% of their mean size), and by at most 0.03."], "outcome": "The top is a saddle that was converged on DFT's forces, with a negative curvature along its mode. DFT relaxations from its two sides gave the structures before and after it. Those could stop at 0.05 eV/Å, so either may be a shelf and no true minimum.", "top_above_the_reactants_eV": {"rev-vdW-DF2": 0.92, "r²SCAN+rVV10": 1.05, "optB88-vdW": 0.98, "RPBE": 1.19, "range": "0.27 eV, 26% of their mean size (0.13 eV without RPBE)"}, "reaction_energy_eV": {"rev-vdW-DF2": -0.05, "r²SCAN+rVV10": -0.01, "optB88-vdW": -0.04, "RPBE": 0.15, "range": "0.20 eV, of values near zero (0.04 eV without RPBE)", "signs": "differ, but only by RPBE's"}, "rates": {"about": "By transition-state theory, at kT/h over the highest in free energy of the top and the two sides, with no tunnelling, diffusion or count of equivalent paths. Where two fragments meet, a constant is per site, and is to be multiplied by both coverages. The adsorbate's atoms vibrate harmonically on a rigid slab, with imaginary modes and those under 50 cm⁻¹ raised to that, which understates the entropy of what is loosely bound.", "°C": [200, 300, 400], "forward": {"rev-vdW-DF2_zero_point_change_to_the_top_eV": -0.17, "rev-vdW-DF2_prefactor_over_the_top_at_300_°C_per_s": "3.9e+12", "log10_rate_constant_per_s": {"rev-vdW-DF2": [4.6, 6.0, 7.0], "r²SCAN+rVV10": [3.1, 4.8, 6.0], "optB88-vdW": [3.8, 5.4, 6.5], "RPBE": [1.6, 3.6, 5.0], "range": [3.0, 2.4, 2.0], "range_without_RPBE": [1.5, 1.2, 1.0]}}, "backward": {"rev-vdW-DF2_zero_point_change_to_the_top_eV": -0.04, "rev-vdW-DF2_prefactor_over_the_top_at_300_°C_per_s": "2.3e+13", "log10_rate_constant_per_s": {"rev-vdW-DF2": [3.5, 5.3, 6.5], "r²SCAN+rVV10": [2.5, 4.4, 5.8], "optB88-vdW": [2.9, 4.8, 6.1], "RPBE": [2.7, 4.6, 6.0], "range": [1.0, 0.9, 0.7], "range_without_RPBE": [1.0, 0.9, 0.7]}}}, "in_rev-vdW-DF2": {"apart": {"CH3C(CH)CH3*": "C to 1 Si and 1 Ta", "CH3C(C)CH3*": "C to 2 Si and 1 Ta; C to 1 Si", "H*": "H to 1 Si and 1 Ta"}, "along_the_path": {"before": {"eV_against_the_top_on_the_structures_mesh": -0.49, "parting_C1–H2_Å": 1.16, "bonded": "C to 1 Si and 2 Ta; H to 1 Ta; C to 1 Ta"}, "top": {"eV_against_the_top_on_the_structures_mesh": 0.0, "parting_C1–H2_Å": 1.62, "bonded": "C to 1 Si and 2 Ta; H to 1 Ta; C to 1 Ta"}, "after": {"eV_against_the_top_on_the_structures_mesh": -0.42, "parting_C1–H2_Å": 2.52, "bonded": "C to 1 Si and 2 Ta; H to 1 Si and 1 Ta; C to 1 Ta"}}, "at_the_top": {"bonds_to_the_slab_Å": {"C1–Si(s)": [1.9], "C1–Ta(s)": [2.27, 2.34], "H2–Ta(s)": [1.86], "C3–Ta(s)": [2.7]}, "own_bonds_Å": {"C1–C3": 1.41, "C3–C4": 1.51, "C3–C8": 1.51}, "bader_charge_e": -1.33, "bader_charges_e": {"C1": -1.19, "C3": -0.07, "C4": 0.02, "C8": 0.01}, "work_function_eV": {"clean": 4.94, "with_it": 4.53}, "d_band_centre_of_the_bonded_atoms_when_clean_eV": 0.59, "largest_move_of_a_slab_atom_Å": 0.7, "wavenumbers_cm-1": "1062i 101 107 152 199 219 257 293 366 433 484 573 599 818 909 952 1022 1038 1160 1341 1343 1371 1398 1414 1425 1448 1675 2888 2893 2971 2975 3012 3017", "structure_Å": "C1 0.00 0.00 0.20; H2 -0.32 1.57 0.01; C3 0.86 0.13 1.31; C4 1.06 1.42 2.07; H5 2.07 1.48 2.50; H6 0.89 2.33 1.47; H7 0.34 1.44 2.91; C8 1.14 -1.06 2.19; H9 2.14 -1.00 2.65; H10 1.07 -2.02 1.65; H11 0.40 -1.07 3.01; Ta(s) -1.11 0.94 -1.55; Ta(s) 1.90 -0.21 -1.16; Si(s) -1.15 -1.47 -0.15"}}, "run_times": ["a search for a fragment's poses with the learned potential PET-MAD (98 atoms): 717 s on 16 vCPUs (AMD EPYC).", "a search for a step's saddles with the learned potential PET-MAD (98 atoms): 909 s on 16 vCPUs (AMD EPYC).", "rev-vdW-DF2 search for a saddle and its ends in our DFT code, with the learned potential PET-MAD choosing the steps, 2 runs (98 atoms): 487 to 984 s each on 16 vCPUs (AMD EPYC, Intel Xeon).", "rev-vdW-DF2 relaxation of a slab in our DFT code (87 atoms): 36 s on 16 vCPUs (AMD EPYC).", "rev-vdW-DF2 single point on a slab in our DFT code, with a search for lower electronic states, 3 runs (87 to 98 atoms): 24 to 328 s each on 16 vCPUs (AMD EPYC).", "r²SCAN+rVV10 single point on a slab in our DFT code, with a search for lower electronic states, 2 runs (87 to 98 atoms): 135 to 281 s each on 16 vCPUs (AMD EPYC).", "optB88-vdW single point on a slab in our DFT code, with a search for lower electronic states, 2 runs (87 to 98 atoms): 43 to 111 s each on 16 vCPUs (AMD EPYC).", "RPBE single point on a slab in our DFT code, with a search for lower electronic states, 2 runs (87 to 98 atoms): 48 to 67 s each on 16 vCPUs (AMD EPYC).", "searches for saddles and their ends with a learned potential, and not DFT (98 atoms): 22 s on one shared H100.", "rev-vdW-DF2 force constants of an adsorbate by finite differences in our DFT code, 2 runs (98 atoms): 656 to 846 s each on 16 vCPUs (AMD EPYC, Intel Xeon)."]}